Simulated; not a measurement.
{"formula": "RbZnO", "space_group": "Immm", "property": "effective masses", "method": {"name": "r²SCAN+rVV10 without spin–orbit coupling or phonons, as the bare bands' conductivity masses, averaged over each edge's carriers at 300 K", "program": "The DFT code and BoltzTraP2 26.3.1", "known_error": "In our tests against HSE06 with spin–orbit coupling, r²SCAN's mean masses were 8% off for the electrons of 12 semiconductors and 13% off for the holes of nine, which were mostly too light."}, "notes": ["A carrier's mass is the harmonic mean over directions.", "The distance to the next band is the least at one k-point, among the states within 0.1 eV of the edge.", "Values are capped at 50 mₑ. A heavier mass is only rough, and the interpolation's noise can make it far too light.", "Coordinates of k are in the reciprocal axes of the conventional cell.", "The remaining notes are on the crystal's structure and ground state.", "The gap of an oxide of Zn, Cd, In or tetravalent Sn in r²SCAN+rVV10 is often half the real one."], "values": {"electron_mass_mₑ": 1.3, "electron_masses_by_direction_mₑ": {"along b": 0.44, "along a": 9.3, "along c": "over 50"}, "electron_density_of_states_mass_mₑ": 5.2, "effective_density_of_conduction_states_at_300_K_per_cm3": 3e+20, "conduction_bottom_at": "zone-boundary point k = (0.5, 0.5, 0)", "distance_to_the_next_conduction_band_eV": 2.01, "hole_mass_mₑ": 1.0, "hole_masses_by_direction_mₑ": {"along a": 0.41, "along b": 2.0, "along c": "over 50"}, "hole_density_of_states_mass_mₑ": 3.4, "effective_density_of_valence_states_at_300_K_per_cm3": 1.6e+20, "valence_top_at": "near k = (0.5, 0.5, 0.5)", "distance_to_the_next_valence_band_eV": 1.04}, "structure": {"cell": {"a": 4.966, "b": 5.357, "c": 10.984}, "sites": [["Rb", "4i", 0, 0, 0.2893], ["Zn", "4e", 0.2361, 0, 0], ["O", "4j", 0.5, 0, 0.1304]], "relaxed_in": "r²SCAN+rVV10", "starting_structure": "a calculated one from the Open Quantum Materials Database"}, "ground_state": {"method": "r²SCAN+rVV10", "program": "dft", "energy_above_hull_meV_per_atom": 53, "magnetic_order": "none"}, "notes_on_the_results": {"notes": ["Electrons, whose edge lies at the zone-boundary point k = (0.5, 0.5, 0): 0.44 mₑ along b, 9.28 along a and 92 along c, with a harmonic mean of 1.27. Their density-of-states mass, with all bands and valleys, is 5.24 mₑ. At the edge's own wavevector, the next band lies 2.25 eV higher. Among the states within 0.1 eV of the edge, that vertical distance falls to about 2.01 eV.", "The valence band comes within 0.02 eV of its top at the zone-boundary point k = (0.5, 0.5, 0) too.", "Holes, whose edge lies at a point near k = (0.5, 0.5, 0.5): 0.41 mₑ along a, 2.01 along b and 1200 along c, with a harmonic mean of 1.03. Their band comes within 0.02 eV of that edge at the zone-boundary point k = (0.5, 0.5, 0), where the gap counts as direct. Their density-of-states mass, with all bands and valleys, is 3.44 mₑ. At the edge's own wavevector, the next band lies 1.13 eV lower. Among the states within 0.1 eV of the edge, that vertical distance falls to about 1.04 eV.", "The remaining notes are on the crystal's structure and ground state.", "The crystal's relaxation began in space group C2/m with 6 atoms in the primitive cell, and ended within 0.03 Å of the higher symmetry of space group Immm."]}, "run_times": {"this_property": ["r²SCAN+rVV10 single point with band energies (6 atoms, 60 k-points, bands at 104 k-points): 12 s on 4 vCPUs (Intel Xeon).", "r²SCAN+rVV10 single point with band energies, 4 runs (6 atoms, 60 k-points): from 8 s (bands at 288 k-points) to 12 s (bands at 320 k-points) on 16 vCPUs (Intel Xeon), summing to 37 s.", "BoltzTraP2, band interpolation and Boltzmann transport (6 atoms, 2 bands, 609 irreducible k-points): 6 s on 4 vCPUs (Intel Xeon).", "Together these used 11 vCPU-minutes."]}}